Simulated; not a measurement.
{"formula": "Ca2NiO3Br", "space_group": "P4/nmm", "property": "electric field gradients and quadrupole couplings", "method": {"name": "r²SCAN+U+rVV10 (U = 2.4 eV on Ni)", "program": "dft", "known_error": "In our tests on 74 crystals, none a known magnet or with a U, 83 quadrupole couplings lay typically 10% from the measured ones, but small ones can be far off, and in four salts with nearly degenerate d orbitals Fe's Mössbauer splittings were mostly 1.6 to 3 times too large."}, "notes": ["The gradients are for atoms at rest. Vzz is the tensor's principal value of largest size. A coupling is the size of eQVzz/h, for the isotope's tabulated quadrupole moment Q (Stone, IAEA, INDC(NDS)-0833, 2021). A site's number counts its element's sites in the structure's order.", "The gradients are those of the magnetic state, whose order, uneven filling of the orbitals or slight distortion can give a site a gradient or an asymmetry that the structure's symmetry forbids. Where it makes a site's atoms differ, the largest is given. An NQR line leaves out the hyperfine field of that order, which would split it.", "The remaining notes are on the crystal's structure and ground state.", "r²SCAN+U+rVV10 can choose the wrong magnetic order, or give one to a crystal that really has none."], "caution": "Some of these results are doubtful; see the notes after them.", "values": {"sites": {"Ca1": {"Vzz_1e21_V_per_m2": -2.57, "asymmetry": 0.0, "isotope": "43Ca", "quadrupole_coupling_size_MHz": 2.53, "highest_NQR_line_MHz": 0.543}, "Ca2": {"Vzz_1e21_V_per_m2": 0.29, "asymmetry": 0.0, "isotope": "43Ca", "quadrupole_coupling_size_MHz": 0.286, "highest_NQR_line_MHz": 0.061}, "Ni": {"Vzz_1e21_V_per_m2": null}, "O1": {"Vzz_1e21_V_per_m2": 7.58, "asymmetry": 0.0, "isotope": "17O", "quadrupole_coupling_size_MHz": 4.69, "highest_NQR_line_MHz": 1.41}, "O2": {"Vzz_1e21_V_per_m2": 12.9, "asymmetry": 0.35, "isotope": "17O", "quadrupole_coupling_size_MHz": 7.98, "highest_NQR_line_MHz": 2.34}, "Br": {"Vzz_1e21_V_per_m2": 1.92, "asymmetry": 0.0, "Vzz_axis": "along c (towards a neighbouring Ni)", "isotope": "79Br", "quadrupole_coupling_size_MHz": 14.4, "highest_NQR_line_MHz": 7.18}}}, "structure": {"origin_choice": 2, "cell": {"a": 3.731, "c": 14.834}, "sites": [["Ca", "2c", 0.25, 0.25, 0.0857], ["Ca", "2c", 0.25, 0.25, 0.3099], ["Ni", "2c", 0.25, 0.25, 0.8072], ["O", "2c", 0.25, 0.25, 0.9354], ["O", "4f", 0.75, 0.25, 0.2106], ["Br", "2c", 0.25, 0.25, 0.5953]], "relaxed_in": "r²SCAN+U+rVV10 (U = 2.4 eV on Ni)", "starting_structure": "a calculated one, made by putting other elements into a structure from the Materials Project or the Crystallography Open Database and relaxing it with the learned potential PET-OMat"}, "ground_state": {"method": "r²SCAN+U+rVV10", "program": "dft", "energy_above_hull_meV_per_atom": 41, "magnetic_order": "ferromagnetic", "kind_of_order_is_decided_in_this_method": false}, "notes_on_the_results": {"notes": ["In 10²¹ V/m², Vzz comes out as −0.46 (asymmetry 0.00) at Ni. That isn't given as a value, since it changes much with the k-points.", "By Löwdin's projections, Br's p orbital along the axis of Vzz holds 1.82 electrons, and the two across it 1.82 each on average. These counts move charge from anions to cations, so they compare only between sites with like neighbours, and to about 0.03 electron. In our tests an imbalance of under 0.2 electron followed the gradient poorly.", "At Ca1, Ca2, O1 and O2, a coarser mesh of k-points may change the gradient by up to a quarter, or by 0.04 × 10²¹ V/m² where it is small.", "The remaining notes are on the crystal's structure and ground state.", "The magnetic order is undecided, since the lowest states are too close to rank with confidence.", "The Ni ions lie on a symmetry axis and, by a rough count from the net moment, may have their d level partly filled, and no run started from a Jahn–Teller distortion that alternates from ion to ion. So r²SCAN+U+rVV10 could have missed a gap that needs such a distortion, or an order of the orbitals or charges.", "The electrons with a U may settle in several states, and this is the lowest that a search found in this cell.", "The crystal comes out as a metal with its U, which suits insulators: a U favours moments, and an order of charges or orbitals that would open a gap can be missed."]}, "run_times": {"this_property": ["r²SCAN+U+rVV10 single point with electric field gradients, 2 runs (14 atoms, spin-polarised): 27 s (484 k-points) and 28 s (864 k-points) on 16 vCPUs.", "r²SCAN+U+rVV10 single point (14 atoms, 484 k-points, spin-polarised): 21 s on 16 vCPUs (AMD EPYC).", "Together these used 20 vCPU-minutes."]}}